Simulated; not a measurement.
{"formula": "Cs2NaErCl6", "space_group": "Fm-3m", "property": "point defect", "of": {"defect": "Er vacancy"}, "method": {"name": "HSE06 supercell at one k-point, with the atoms held where r²SCAN+rVV10 left them after a search in PBEsol, and corrected for its size", "program": "VASP 6.6.1, with our DFT code for the band gap and the permittivities, and pydefect 0.10.1 for the correction", "known_error": "This sort of defect wasn't checked systematically, but donors' levels deeper than 0.1 eV were 0.3 eV from measured ones on average, and anion vacancies' 0.5 eV; it binds localised holes less deeply than our study in r²SCAN, by up to 2 eV in the widest gaps."}, "notes": ["Charges from +3 to −3 were calculated, in a supercell of 50 atoms whose images lie 10.6 Å apart. There, at one mean-value k-point, away from Γ, VASP relaxed 38 defect structures with PBEsol, and then, with r²SCAN+rVV10, the best at each charge that the defect held. A relaxation stops, often at its first step in the second functional, once it is predicted to gain under 4 meV more in the first or 8 meV in the second, and that gain is counted. One that runs out of steps may have up to 50 meV left. The size correction (after Kumagai and Oba) uses a static permittivity of 7.1.", "Only the nearest neighbours are listed, so longer bonds may be left out.", "The remaining notes are on the crystal's structure and ground state.", "Er is calculated as trivalent, with its 4f electrons held in the core, so their moment and levels are left out. Its PAW file is pslibrary's, regenerated with an added f projector that was set by agreement with VASP.", "The gap in r²SCAN+rVV10 is usually too narrow, but the 4f levels that are left out, above all Pr's and Tb's, can really lie inside a wide gap, and make the real one narrower still."], "caution": "Some of these results are doubtful; see the notes after them.", "structure": {"cell": {"a": 10.59}, "sites": [["Cs", "8c", 0.25, 0.25, 0.25], ["Na", "4a", 0, 0, 0], ["Er", "4b", 0.5, 0.5, 0.5], ["Cl", "24e", 0.2555, 0, 0]], "relaxed_in": "r²SCAN+rVV10", "starting_structure": "a calculated one from the Materials Project"}, "values": {"host_band_gap_eV": 6.71, "stable_charges": [3, 1, -1, -3], "transition_levels": [{"charges": "+3/+1", "above_valence_band_eV": 0.59, "below_conduction_band_eV": 6.13}, {"charges": "+1/-1", "above_valence_band_eV": 2.02, "below_conduction_band_eV": 4.69}, {"charges": "-1/-3", "above_valence_band_eV": 2.8, "below_conduction_band_eV": 3.91}]}, "ground_state": {"method": "r²SCAN+rVV10", "program": "our DFT code", "energy_above_hull_meV_per_atom": 0, "magnetic_order_without_4f_moments": "none"}, "notes_on_the_results": {"notes": ["VASP then ran HSE06 on seven of the defect's structures and on the perfect cell, with the atoms held. Those are the states that were stable in r²SCAN or might become so, and the hybrid hasn't tested any other charge. The valence-band top is the perfect cell's highest level, moved by r²SCAN's step from its k-point to the true top, and the gap of 6.7 eV is HSE06's by our DFT code. The 4f electrons of Er are held in the core, so any band edge, level or trapping that they would bring is left out.", "As the Fermi level rises through the gap, the defect's charge goes from +3 to +1, then −1, then −3. (+3/+1) lies 0.59 eV above the valence-band top and 6.13 eV below the conduction-band bottom. It takes more than one electron at once (negative U), and there the charge +2 lies 0.12 eV higher. (+1/−1) lies 2.02 eV above the valence-band top and 4.69 eV below the conduction-band bottom. It takes more than one electron at once (negative U), and there the charge 0 lies 0.13 eV higher. (−1/−3) lies 2.80 eV above the valence-band top and 3.91 eV below the conduction-band bottom. It takes more than one electron at once (negative U), and there the charge −2 lies 0.13 eV higher.", "Counting from the valence-band top, the study from r²SCAN+rVV10's energies, in the same gap, has (+3/+1) at 0.37 eV; (+1/−2) unsettled at 1.94 eV; (−2/−3) at 3.53 eV. That study's energy at a charge of −2 isn't plain r²SCAN's, whose self-interaction tends to spread a carrier. The trapped hole's energy is taken from its orbital, as calculated in the same structure without that carrier.", "At a charge of −3, its 6 nearest Cl (at first 2.59 Å away) move about 0.15 Å outwards. At a charge of −1, one Cl atom nearby moves 3.4 Å, into the empty site, and then has 1 Cl at 2.22 Å, and 3 atoms have between them formed 2 Cl–Cl bonds of 2.22 to 2.31 Å. At a charge of +1, one Cl atom nearby moves 3.6 Å, into the empty site, and then has 1 Cl at 2.27 Å and 1 Na at 2.73 Å, while one other Cl atom moves 1.9 Å, and 6 atoms have between them formed 4 Cl–Cl bonds of 2.22 to 2.37 Å. At a charge of +3, one Cl atom nearby moves 3.0 Å, into the empty site, and then has 1 Cl at 2.03 Å, while 2 other Cl atoms move 2.4 to 2.5 Å, and 6 atoms have between them formed 3 Cl–Cl bonds of 2.04 Å.", "With self-interaction taken out, the study in r²SCAN traps a hole 3.53 eV from the valence-band top, at a charge of −2. Methods can differ by half an eV or more on such a carrier, even on one structure.", "At a charge of +3, −1, −2 and −3 at least one starting structure didn't settle, or rearranged the whole cell, and is left out. At a charge of −1 or above, the vacancy's holes can bond the anions around it in many ways. So further starting structures brought those anions together, or moved one towards the empty site. The most promising new structures, if any, were also relaxed in r²SCAN+rVV10, and count where it finds them clearly lower. A still lower one isn't ruled out.", "In the study in r²SCAN, the last hole at a charge of +3 is bound hardly more deeply, if at all, than one that traps itself in the perfect crystal, which gains 0.93 eV with its self-interaction avoided. So it may belong or pass to the host, and that charge may not be stable. HSE06 often makes so wide a gap too narrow, by a few tenths of an eV or, in the widest, by over 2 eV, so levels may lie further from one edge or both than is given, and one just inside the true gap may be missed."]}, "run_times": {"this_property": ["Our DFT code, r²SCAN single point, 2 runs (10 atoms): 7 s (3×3×3 k-mesh) and 7 s (5×5×5 k-mesh) on 4 vCPUs (AMD EPYC).", "Our DFT code, r²SCAN single point with band energies, 3 runs (10 atoms): from 7 s (3×3×3 k-mesh, bands at 2 k-points) to 10 s (3×3×3 k-mesh, bands at 20 k-points) on 4 vCPUs (AMD EPYC), summing to 26 s.", "Our DFT code, HSE06 single point (10 atoms, 16 k-points): 16 s on 16 vCPUs (AMD EPYC).", "Our DFT code, r²SCAN DFPT Γ-point phonons, permittivity and Born charges with their ground state (10 atoms, 3×3×3 k-mesh, 4×4×4 k-mesh for the field's response in a reduced basis, 10×10×10 k-mesh for the sum of the electric susceptibility): 4.0 min on 4 vCPUs (AMD EPYC).", "pydefect, finite-size charge corrections, 58 runs: 2 to 5 s each on 4 vCPUs, summing to 2.6 min.", "Its runs, timed or not, include those on the perfect crystal, and the semilocal search for the defect's structures."]}}